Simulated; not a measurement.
{"formula": "Cu2InGaS4", "space_group": "I-42m", "property": "elastic stiffness", "method": {"name": "r²SCAN, from the stresses under strains of about 1% with the atoms relaxed, at 0 K", "program": "dft", "known_error": "In our tests of r²SCAN on semiconductors and insulators without moments, the bulk modulus was typically 6% from the measured one (167 crystals), and the shear modulus 4%, mostly too high (57)."}, "notes": ["The constants are the independent ones, in Voigt's notation, with x along a and y in the plane of a and b.", "The first three moduli are a polycrystal's, as Hill's means of Reuss's and Voigt's bounds, and they give the sound speeds and the Debye temperature. The hydrostatic bulk modulus is a single crystal's, in the limit of zero pressure. The minimum conductivity is Cahill's estimate of what vibrations alone would carry in the same solid fully disordered, at high temperature, and isn't the crystal's.", "An elastically stable crystal can still have unstable vibrations.", "The remaining notes are on the crystal's structure and ground state.", "r²SCAN puts Cu's and Ag's filled d levels too high, so such a compound's gap is typically 0.6 to 1.1 eV too narrow, and can close."], "structure": {"cell": {"a": 5.427, "c": 10.775}, "sites": [["Cu", "4d", 0, 0.5, 0.25], ["In", "2a", 0, 0, 0], ["Ga", "2b", 0, 0, 0.5], ["S", "8i", 0.2346, 0.2346, 0.3672]], "relaxed_in": "r²SCAN", "starting_structure": "a calculated one from the Alexandria database"}, "values": {"bulk_modulus_GPa": 80.1, "shear_modulus_GPa": 32.4, "young_modulus_GPa": 85.7, "poisson_ratio": 0.32, "elastically_stable": true, "elastic_constants_GPa": {"C11": 108, "C12": 70.3, "C13": 65.6, "C33": 104, "C44": 44.2, "C66": 48.4}, "density_g_per_cm3": 4.6, "hydrostatic_bulk_modulus_GPa": 80.1, "bulk_modulus_bounds_GPa": [80.1, 80.2], "shear_modulus_bounds_GPa": [29.7, 35.2], "universal_anisotropy_index": 0.93, "bulk_over_shear_modulus": 2.47, "young_moduli_along_x_y_z_GPa": [53.4, 53.4, 55.2], "linear_compressibilities_along_x_y_z_per_TPa": [3.87, 3.87, 4.75], "longitudinal_sound_speed_km_per_s": 5.18, "transverse_sound_speed_km_per_s": 2.65, "mean_sound_speed_km_per_s": 2.97, "debye_temperature_K": 327, "minimum_lattice_thermal_conductivity_W_per_m_K": 0.8}, "ground_state": {"method": "r²SCAN", "program": "dft", "energy_above_hull_meV_per_atom": 3, "magnetic_order": "none"}, "run_times": {"this_property": ["r²SCAN relaxation in a fixed cell for the elastic constants, 4 runs (8 atoms, 392 k-points): from 47 s (4 steps) to 1.9 min (5 steps) on 4 vCPUs, summing to 4.7 min."]}}